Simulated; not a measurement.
{"formula": "V3WS6", "space_group": "P6_322", "property": "electric field gradients and quadrupole couplings", "method": {"name": "r²SCAN", "program": "dft", "known_error": "In our tests on 74 crystals, none a known magnet or with a U, 83 quadrupole couplings lay typically 10% from the measured ones, but small ones can be far off, and in four salts with nearly degenerate d orbitals Fe's Mössbauer splittings were mostly 1.6 to 3 times too large."}, "notes": ["The gradients are for atoms at rest. Vzz is the tensor's principal value of largest size. A coupling is the size of eQVzz/h, for the isotope's tabulated quadrupole moment Q (Stone, IAEA, INDC(NDS)-0833, 2021). A site's number counts its element's sites in the structure's order.", "Spin–orbit coupling is left out, which can move the gradients at and beside W. In our tests it moved some heavy elements' by next to nothing, and Bi's in Bi₂Se₃ by over half.", "We haven't compared a gradient at W with measurement, so the known error doesn't cover it.", "The remaining notes are on the crystal's structure and ground state.", "The ground state's band edges weren't searched for again with spin–orbit coupling, so its gap with that may be too wide. The ground state's two gaps alone don't show whether spin–orbit coupling has inverted the bands.", "r²SCAN can choose the wrong magnetic order, or give one to a crystal that really has none."], "caution": "The crystal's structure or ground state is in some doubt; see the notes after the results.", "values": {"sites": {"W": {"Vzz_1e21_V_per_m2": -11.9, "asymmetry": 0.71}, "V1": {"Vzz_1e21_V_per_m2": -2.18, "asymmetry": 0.49, "Vzz_axis": "at 47° to its shortest bond (to S)", "isotope": "51V", "quadrupole_coupling_size_MHz": 2.74, "highest_NQR_line_MHz": 0.571}, "V2": {"Vzz_1e21_V_per_m2": -2.62, "asymmetry": 0.49, "Vzz_axis": "along c", "isotope": "51V", "quadrupole_coupling_size_MHz": 3.29, "highest_NQR_line_MHz": 0.688}, "S": {"Vzz_1e21_V_per_m2": 1.77, "asymmetry": 0.12, "isotope": "33S", "quadrupole_coupling_size_MHz": 2.98, "highest_NQR_line_MHz": 1.49}}}, "structure": {"cell": {"a": 5.583, "c": 11.985}, "sites": [["W", "2c", "1/3", "2/3", 0.25], ["V", "2a", 0, 0, 0], ["V", "4f", "1/3", "2/3", 0.5026], ["S", "12i", 0.0026, 0.3353, 0.1224]], "relaxed_in": "r²SCAN", "starting_structure": "a guess, made by putting other elements into a known structure and scaling its cell"}, "ground_state": {"method": "r²SCAN", "program": "dft", "energy_above_hull_meV_per_atom": 234, "magnetic_order": "antiferromagnetic"}, "notes_on_the_results": {"notes": ["By Löwdin's projections, V1's d orbitals hold 3.95 electrons, and dxy + dx²−y² − (dxz + dyz)/2 − dz² is +0.03, with z along the axis of Vzz; V2's d orbitals hold 3.95 electrons, and dxy + dx²−y² − (dxz + dyz)/2 − dz² is −0.02, with z along the axis of Vzz. These counts move charge from anions to cations, so they compare only between sites with like neighbours, and to about 0.03 electron. A positive imbalance makes Vzz more positive, but uneven p orbitals, which aren't counted, often outweigh it.", "The gradients are those of the magnetic state, whose order, uneven filling of the orbitals or slight distortion can give a site a gradient or an asymmetry that the structure's symmetry forbids. Where it makes a site's atoms differ, the largest is given. Vzz runs from +1.57 to +1.77 at S. An NQR line leaves out the hyperfine field of that order, which would split it.", "The remaining notes are on the crystal's structure and ground state.", "In its magnetic order, a distortion strains the crystal by up to 0.2% and shifts atoms by up to 0.01 Å, which is averaged out in the structure that is given.", "Calculated moments can open a gap as narrow as this crystal's in one that is really a metal, as r²SCAN's do in TaSe₂, though a real gap may also be wider."]}, "run_times": {"this_property": ["r²SCAN single point with electric field gradients, 2 runs (40 atoms, spin-polarised): 4.5 min (90 k-points) and 5.9 min (168 k-points) on 16 vCPUs (AMD EPYC).", "r²SCAN single point (40 atoms, 250 k-points, spin-polarised): 9.6 min on 16 vCPUs (AMD EPYC).", "Together these used 5.4 vCPU-hours."]}}